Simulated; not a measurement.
{"formula": "BaSrSnSe4", "space_group": "Ama2", "property": "effective masses", "method": {"name": "r²SCAN+rVV10 without spin–orbit coupling or phonons, as the bare bands' conductivity masses, averaged over each edge's carriers at 300 K", "program": "The DFT code and BoltzTraP2 26.3.1", "known_error": "In our tests against HSE06 with spin–orbit coupling, r²SCAN's mean masses were 8% off for the electrons of 12 semiconductors and 13% off for the holes of nine, which were mostly too light."}, "notes": ["A carrier's mass is the harmonic mean over directions.", "The distance to the next band is the least at one k-point, among the states within 0.1 eV of the edge.", "Spin–orbit coupling on its heavy atoms can change the masses markedly.", "The remaining notes are on the crystal's structure and ground state.", "The gap in r²SCAN+rVV10 is typically 20 to 30% too narrow, by our tests.", "With spin–orbit coupling a gap in r²SCAN+rVV10 is usually too narrow, so it needn't be nearer the real one than the gap without."], "values": {"electron_mass_mₑ": 0.58, "electron_masses_by_direction_mₑ": {"along c": 0.46, "along a": 0.61, "along b": 0.74}, "electron_density_of_states_mass_mₑ": 0.67, "effective_density_of_conduction_states_at_300_K_per_cm3": 1.4e+19, "conduction_bottom_at": "Γ", "distance_to_the_next_conduction_band_eV": 0.16, "hole_mass_mₑ": 1.3, "hole_masses_by_direction_mₑ": {"along b": 1.1, "along c": 1.4, "along a": 1.5}, "hole_density_of_states_mass_mₑ": 1.8, "effective_density_of_valence_states_at_300_K_per_cm3": 6.2e+19, "valence_top_at": "Γ", "distance_to_the_next_valence_band_eV": 0.0}, "structure": {"cell": {"a": 10.942, "b": 10.936, "c": 7.542}, "sites": [["Ba", "4a", 0, 0, 0], ["Sr", "4b", 0.25, 0.1944, 0.4575], ["Sn", "4b", 0.25, 0.2788, 0.9792], ["Se", "4b", 0.25, 0.0758, 0.8113], ["Se", "4b", 0.25, 0.4396, 0.7395], ["Se", "8c", 0.0605, 0.2785, 0.1739]], "relaxed_in": "r²SCAN+rVV10", "starting_structure": "a calculated one, made by putting other elements into a structure from the Materials Project or the Crystallography Open Database and relaxing it with the learned potential PET-OMat"}, "ground_state": {"method": "r²SCAN+rVV10", "program": "dft", "energy_above_hull_meV_per_atom": 20, "magnetic_order": "none"}, "run_times": {"this_property": ["r²SCAN+rVV10 single point with band energies, 6 runs (14 atoms, 32 k-points): from 19 s (bands at 32 k-points) to 68 s (bands at 320 k-points) on 16 vCPUs (AMD EPYC), summing to 4.9 min.", "BoltzTraP2, band interpolation and Boltzmann transport (14 atoms, 7 bands, 488 irreducible k-points): 13 s on 4 vCPUs (AMD EPYC).", "Together these used 80 vCPU-minutes."]}}